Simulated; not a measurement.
{"formula": "Ra3As2S8", "space_group": "P-3m1", "property": "refractive index and optical absorption", "method": {"name": "r²SCAN+rVV10 by independent particles, moved to HSE06's gap, without excitons, local fields, phonons or spin–orbit coupling", "program": "dft", "known_error": "In our tests on 54 crystals with direct gaps over 1.2 eV, it missed the refractive index measured below the gap by 3% on average, while Abbe numbers were about a quarter too high, and absorption near the edge was often only half the measured."}, "notes": ["The onsets share the error of HSE06's gap. In our tests on 150 semiconductors to which it gave 1 to 4 eV, HSE06 missed the measured gap by 0.3 eV on average, and was up to about 1 eV too narrow in ionic ones.", "The remaining notes are on the crystal's structure and ground state.", "Nearly all the compounds of Ra from which the hull is built are copies of like elements' compounds, so a missing competing phase is likelier than usual.", "The gap in r²SCAN+rVV10 is typically 20 to 30% too narrow, by our tests."], "values": {"refractive_index_at_long_wavelengths": 2.25, "electronic_permittivity": 5.04, "refractive_index_at_589_nm": 2.35, "refractive_index_at_589_nm_by_polarisation": {"across c": 2.34, "along c": 2.36}, "birefringence_at_long_wavelengths": 0.039, "birefringence_at_589_nm": 0.023, "abbe_number": null, "onset_of_direct_absorption_at_1_per_μm_eV": 2.76, "onset_above_band_gap_eV": 0.43, "onset_of_direct_absorption_at_10_per_μm_eV": 4.02, "direct_absorption_at_589_nm_per_μm": 0, "efficiency_of_an_ideal_solar_cell_0.5_μm_thick_by_direct_absorption_percent": 6.5}, "structure": {"cell": {"a": 6.813, "c": 8.985}, "sites": [["Ra", "1a", 0, 0, 0], ["Ra", "2d", "1/3", "2/3", 0.3715], ["As", "2d", "1/3", "2/3", 0.785], ["S", "2d", "1/3", "2/3", 0.0228], ["S", "6i", 0.1647, 0.8353, 0.69]], "relaxed_in": "r²SCAN+rVV10", "starting_structure": "a guess, made by putting other elements into another crystal's structure, with its cell estimated from like compounds, by learned potentials and a fit to DFT's volumes"}, "ground_state": {"method": "r²SCAN+rVV10", "program": "dft", "energy_above_hull_meV_per_atom": 0, "magnetic_order": "none"}, "notes_on_the_results": {"notes": ["Every transition is moved up by 0.75 eV, which makes the least direct gap 2.34 eV, as in HSE06. That is also its band gap, to within 0.02 eV.", "The transition across r²SCAN+rVV10's least direct gap, at A, is forbidden or nearly so: its Kane energy 2|p|²/m is under 0.01 eV. The first transition at that point whose mean Kane energy is 1 eV or more lies 1.42 eV higher.", "Direct absorption that is under 1 per μm, but can still matter in a thick piece, begins at the least direct gap of 2.34 eV.", "Some polarisation reaches 1 per μm at 2.72 eV, and at 3.47 eV all of them do, a spread of 0.76 eV. By axis, it is first reached at 2.72 eV across c and 3.47 eV along c.", "Up to 9 eV, the mean ε₂, smoothed by 0.1 eV, has peaks of 2.4 at 4.4 eV and 9.6 at 7.5 eV.", "The mean index rises by 0.0996 from 656 to 486 nm, for an Abbe number of 13.6, which doesn't count, since the crystal absorbs at or near those wavelengths.", "Sunlight (AM1.5G) offers 8.4 mA/cm² above the band gap of 2.33 eV, of which a film 500 nm thick on a mirror, with no reflection at its front, absorbs 3.5. With only the radiative loss of a perfect absorber with that gap, a film's efficiency would be 6.5%."]}, "run_times": {"this_property": ["HSE06 single point with band energies (13 atoms, 36 k-points, bands at 2 k-points): 42 s on 32 vCPUs (Intel Xeon).", "r²SCAN+rVV10 single point with independent-particle optics, 2 runs (13 atoms, 4×4×4 k-mesh): 72 s (1 k-point for the optics, 39 empty bands) and 18 min (80 empty bands, k·p interpolation between the k-points) on 4 vCPUs (Intel Xeon).", "Together these used 1.7 vCPU-hours."]}}